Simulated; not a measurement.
{"formula": "LiCaPO4", "space_group": "P31c", "property": "second-order optical susceptibility", "method": {"name": "r²SCAN perturbation theory to third order, for the electrons at low frequency with the ions held", "program": "The DFT code, with our own scripts for the figures over directions", "known_error": "In our tests on 17 crystals with gaps over 1.5 eV in r²SCAN, a main entry was typically 15% from the one measured with infrared light and at worst 3 times it, in NaNO₂, and small entries were far rougher."}, "notes": ["The response has local fields but no excitons, and keeps r²SCAN's own gap, which is about 5.8 eV on its k-mesh, though a mesh can miss the band edges.", "d is half of χ⁽²⁾, in Voigt's notation with x along a and z along c. Symmetry, and Kleinman's at low frequency, gives the entries that aren't listed, and all change sign in the inverted crystal.", "A powder's d is Kurtz and Perry's root mean square over orientations, which ignores phase matching. The largest d is a size, without its sign.", "Miller's ratio is the powder's d over the cube of the mean linear susceptibility.", "The remaining notes are on the crystal's structure and ground state.", "The gap in r²SCAN is typically 20 to 30% too narrow, by our tests."], "values": {"powder_d_pm_per_V": 0.45, "largest_d_with_pump_and_harmonic_polarised_alike_pm_per_V": 0.66, "light_polarised_for_that_d": "along a", "d_pm_per_V": {"d11": 0.66, "d33": -0.04, "d31": 0.0}, "refractive_indices_for_light_polarised": {"across c": 1.632, "along c": 1.637}, "miller_ratio_pm_per_V": 0.098}, "structure": {"cell": {"a": 7.493, "c": 9.98}, "sites": [["Li", "6c", 0.0415, 0.234, 0], ["Ca", "6c", 0.0157, 0.533, 0.2226], ["P", "2a", 0, 0, 0.245], ["P", "2b", "1/3", "2/3", 0.5002], ["P", "2b", "1/3", "2/3", 0.9287], ["O", "2a", 0, 0, 0.3998], ["O", "2b", "1/3", "2/3", 0.0829], ["O", "2b", "1/3", "2/3", 0.3452], ["O", "6c", 0.1036, 0.8786, 0.1917], ["O", "6c", 0.1646, 0.4589, 0.5543], ["O", "6c", 0.2144, 0.4464, 0.8718]], "relaxed_in": "r²SCAN", "starting_structure": "a measured one from the Crystallography Open Database"}, "ground_state": {"method": "r²SCAN", "program": "dft", "energy_above_hull_meV_per_atom": 4, "magnetic_order": "none"}, "run_times": {"this_property": ["r²SCAN DFPT Raman tensors and χ⁽²⁾ with their ground state (42 atoms, 18 k-points, further k-points of its own for the field's response): 4.0 min on 16 vCPUs (Intel Xeon)."]}}